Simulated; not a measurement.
{"formula": "InAl3As4", "space_group": "P-43m", "property": "a dopant's or impurity's charge states, levels and formation energy", "of": {"defect": "Mg on Al's site"}, "series": ["Guests on Al's site in InAl3As4 (P-43m)", "Mg on Al's site in different crystals"], "results": {"r²SCAN": {"method": {"name": "r²SCAN supercell at one k-point, searched from several starting structures in PBEsol, corrected for its size, and set against HSE06's band edges, with the energies of the states that are stable or nearly so from a larger supercell of 96 atoms", "program": "VASP 6.6.1 for the supercells and the alignment of the band edges, and our DFT code for the host's permittivities, gap in HSE06 and competing phases, with our own scripts for the search, the relaxations and the size correction", "known_error": "As it's run here, 23 levels of single acceptors were 0.20 eV from measured ones on average, or 48% of their mean depth, and mostly too deep. It gave no value for 1 more, which may be the harder ones. The tests of the method as it's run here weren't blind: the calculation, and our rules for which values count, were refined after results on those cases had been seen, though nothing was fitted to them. With earlier builds and no larger supercell, a blind test missed our pass mark on 15 acceptors, whose depths were 0.20 eV from measured ones on average (75% of the mean depth), and mostly too large. Formation energies were checked only for 8 interstitial 3d metals in Si, and were 0.43 eV (16%) from measured ones on average, and mostly too low.", "formation_energies": "They are VASP's, all raised by 0.02 eV, which is our DFT code's difference from it on single points at a charge of −1, each with its own elements. That is because VASP's PAW files here are lighter."}, "values": {"host_band_gap_in_HSE06_eV": 2.15, "stable_charges": [0, -1], "transition_levels": [{"charges": "0/-1", "above_valence_band_eV": 0.12, "below_conduction_band_eV": 2.03, "kind": "probably a shallow acceptor"}], "formation_energy_with_fermi_level_at_valence_band_top_eV": {"0": 1.15, "-1": 1.27}, "formation_energy_with_fermi_level_in_mid_gap_eV": 0.19, "growth_for_these_energies": {"favours_the_defect": "most", "chemical_potentials_from_elements_at_0_K_eV": {"Mg": -1.28, "Al": -1.19}, "in_equilibrium_with": ["the phases into which the crystal would decompose, in its place", "solid MgAs₄ from the Materials Project", "solid AlAs from the Materials Project", "solid Mg₃As₂ from the Materials Project"]}, "unpaired_electrons": {"0": 1, "-1": 0}}, "bader_charges": {"method": "Bader's partition of r²SCAN's density in our DFT code, on VASP's structures and spins, in units of e. They are usually much smaller than formal charges.", "by_the_cell's_charge": {"0": {"guest": 1.59, "atom_that_it_replaces": 2.09, "nearest_neighbours": [{"element": "As", "count": 4, "mean_charge": -1.71}]}, "−1": {"guest": 1.6, "atom_that_it_replaces": 2.09, "nearest_neighbours": [{"element": "As", "count": 4}]}}}, "second_code": {"method": "Our DFT code repeated the stable states in r²SCAN as single points on VASP's structures and spins, with its own PAW files and its own energies of the elements. It then searched each for a lower electronic state, with the spin free and the atoms held. The structures, the band edges, any change in a larger supercell and any hydrogen-like estimate are taken from the first calculation, so those aren't checked.", "levels_above_valence_band": {"(0/−1)": {"VASP_eV": 0.12, "dft_eV": 0.12, "difference_as_percent_of_the_gap": -0.1}}, "formation_energy_from_the_elements_in_mid_gap": {"VASP_eV": 0.08, "dft_eV": 0.1}, "search_by_charge": {"0": "It found no state more than 0.05 eV lower.", "−1": "It found no state more than 0.05 eV lower."}}}, "HSE06": {"method": {"name": "HSE06 supercell at one k-point, with the atoms relaxed from where r²SCAN left them after a search in PBEsol, and corrected for its size, with r²SCAN's changes of energy in a larger supercell of 96 atoms", "program": "Our DFT code, after the semilocal runs in VASP 6.6.1, with our own scripts for the search, the relaxations and the size correction", "known_error": "As it's run here, 22 levels of single acceptors were 0.12 eV from measured ones on average, or 29% of their mean depth. It gave no value for 2 more, which may be the harder ones. The tests of the method as it's run here weren't blind: the calculation, and our rules for which values count, were refined after results on those cases had been seen, though nothing was fitted to them."}, "values": {"host_band_gap_eV": 2.15, "stable_charges": [0, -1], "transition_levels": [{"charges": "0/-1", "above_valence_band_eV": 0.23, "below_conduction_band_eV": 1.92, "doubt": "Its hole may be widely spread, which in so small a cell makes it too deep"}]}}, "DD-RSH-CAM": {"method": {"name": "DD-RSH-CAM supercell at one k-point, with the atoms relaxed from where r²SCAN left them after a search in PBEsol, and corrected for its size, with r²SCAN's changes of energy in a larger supercell of 96 atoms", "program": "Our DFT code, after the semilocal runs in VASP 6.6.1, with our own scripts for the search, the relaxations and the size correction", "known_error": "As it's run here, 20 levels of single acceptors were 0.53 eV from measured ones on average, or 122% of their mean depth, and mostly too deep. We count that as a miss. It gave no value for 4 more, which may be the harder ones. The tests of the method as it's run here weren't blind: the calculation, and our rules for which values count, were refined after results on those cases had been seen, though nothing was fitted to them."}, "values": {"host_band_gap_eV": 2.26, "stable_charges": [0, -1], "transition_levels": [{"charges": "0/-1", "above_valence_band_eV": 0.32, "below_conduction_band_eV": 1.94, "doubt": "Its hole may be widely spread, which in so small a cell makes it too deep"}]}}}, "formation_energy_from_the_elements_in_mid_gap": {"about": "The guest comes from its element at 0 K, and any atom that it replaces returns to its own, so no compound limits their chemical potentials. The Fermi level is in the middle of HSE06's gap, and each method has its own lowest charge there. The elements have r²SCAN's structures and magnetic orders in each method, but for weak moments and moves worth under 0.05 eV, and any change that r²SCAN found in a larger supercell is added in each. Unless it's noted otherwise, the r²SCAN and rev-vdW-DF2 values are VASP's, shifted by our DFT code's difference from it on single points in r²SCAN. The HSE06 value comes from the same code and supercells as its levels, with no dispersion forces. The rev-vdW-DF2 value comes from single points in VASP on r²SCAN's structures and spins, at each charge within 0.5 eV of the lowest in r²SCAN. HSE06's and rev-vdW-DF2's formation energies haven't been checked against measurements.", "r²SCAN": {"program": "VASP, shifted towards our DFT code", "charge": -1, "energy_eV": 0.1}, "HSE06": {"program": "our DFT code", "charge": -1, "by_charge_with_fermi_level_at_valence_band_top_eV": {"0": 1.05, "−1": 1.29}}, "rev-vdW-DF2": {"program": "VASP, shifted towards our DFT code", "charge": -1, "energy_eV": 0.17}}, "explaining_quantities": {"about": "These are for the first supercell, and the charges that came out stable, except those whose energy is only an estimate. Each functional relaxes from the last one's structure, and stops once it's predicted to gain under 8 meV more (16 in r²SCAN, after its first step), so distances may be a few hundredths of an Å off its own minimum, or still the last one's. One k-point can split bonds that should be equal, by as much as 6% for a soft centre in a narrow gap, and so a splitting of that size doesn't show a real distortion. A guest's move off its site may be false too. Orbitals are Kohn–Sham ones at the supercell's one k-point, which misses the band edges, and count from that functional's own valence-band top with no correction for the cell's charge, so they aren't transition levels. The nearest atoms needn't all be bonded.", "host_band_edges_on_r²SCAN's_structure_with_the_mean_potentials_aligned": {"r²SCAN": {"valence_band_top_eV": 0.0, "conduction_band_bottom_eV": 1.87}, "HSE06": {"conduction_band_bottom_eV": 1.94}}, "host_static_permittivity_in_r²SCAN_principal_values": [11.2, 11.2, 11.2], "r²SCAN": {"moments_and_shares": "within VASP's atomic spheres", "nearest_atoms_of_the_replaced_atom_Å": {"As": [2.47, 2.47, 2.47, 2.47]}, "by_charge": {"0": {"no_atom_moved_in_this_functional": true, "nearest_atoms_Å": {"As": [2.56, 2.57, 2.59, 2.64]}, "guest_off_its_site_Å": 0.03, "largest_move_of_a_host_atom_Å": 0.16, "the_cell's_moment_μB": 1, "moment_on_the_guest_μB": 0.01, "highest_filled_orbital": {"eV": -0.28, "percent_on_the_guest": 2}, "lowest_empty_orbital": {"percent_on_the_guest": 2}}, "-1": {"no_atom_moved_in_this_functional": true, "nearest_atoms_Å": {"As": [2.56, 2.56, 2.56, 2.57]}, "guest_off_its_site_Å": 0.0, "largest_move_of_a_host_atom_Å": 0.1, "the_cell's_moment_μB": 0, "highest_filled_orbital": {"eV": -0.26, "percent_on_the_guest": 2}, "lowest_empty_orbital": {"eV": 2.31, "percent_on_the_guest": 0}}}}, "HSE06": {"moments_and_shares": "Hirshfeld's and Voronoi's, in our DFT code", "nearest_atoms_of_the_replaced_atom_Å": {"As": [2.47, 2.47, 2.47, 2.47]}, "by_charge": {"0": {"nearest_atoms_Å": {"As": [2.56, 2.56, 2.61, 2.67]}, "guest_off_its_site_Å": 0.04, "largest_move_of_a_host_atom_Å": 0.19, "the_cell's_moment_μB": 1, "moment_on_the_guest_μB": 0.04, "highest_filled_orbital": {"eV": -0.35, "percent_on_the_guest": 5}, "lowest_empty_orbital": {"eV": 0.07, "percent_on_the_guest": 6}}, "-1": {"no_atom_moved_in_this_functional": true, "nearest_atoms_Å": {"As": [2.57, 2.57, 2.57, 2.57]}, "guest_off_its_site_Å": 0.0, "largest_move_of_a_host_atom_Å": 0.1, "the_cell's_moment_μB": 0, "highest_filled_orbital": {"eV": -0.31, "percent_on_the_guest": 4}, "lowest_empty_orbital": {"eV": 2.61, "percent_on_the_guest": 1}}}}, "DD-RSH-CAM": {"moments_and_shares": "Hirshfeld's and Voronoi's, in our DFT code", "nearest_atoms_of_the_replaced_atom_Å": {"As": [2.47, 2.47, 2.47, 2.47]}, "by_charge": {"0": {"nearest_atoms_Å": {"As": [2.56, 2.55, 2.61, 2.67]}, "guest_off_its_site_Å": 0.04, "largest_move_of_a_host_atom_Å": 0.18, "the_cell's_moment_μB": 1, "moment_on_the_guest_μB": 0.04, "highest_filled_orbital": {"eV": -0.34, "percent_on_the_guest": 5}, "lowest_empty_orbital": {"eV": 0.24, "percent_on_the_guest": 6}}, "-1": {"no_atom_moved_in_this_functional": true, "nearest_atoms_Å": {"As": [2.56, 2.56, 2.56, 2.57]}, "guest_off_its_site_Å": 0.0, "largest_move_of_a_host_atom_Å": 0.1, "the_cell's_moment_μB": 0, "highest_filled_orbital": {"eV": -0.31, "percent_on_the_guest": 4}, "lowest_empty_orbital": {"eV": 2.7, "percent_on_the_guest": 1}}}}}, "structure": {"host": {"relaxed_in": "r²SCAN", "relaxed_by": "our DFT code", "cell": {"a": 5.781}, "sites": [["In", "1a", 0, 0, 0], ["Al", "3c", 0, 0.5, 0.5], ["As", "4e", 0.2605, 0.2605, 0.2605]], "starting_structure": "an ordered model of a disordered alloy, made by putting other elements into a structure from the Materials Project or the Crystallography Open Database and relaxing it with the learned potential PET-OMat"}, "defect_in_r²SCAN": {"supercell_vectors_Å": [[-5.781, -5.781, 5.781], [-5.781, 5.781, 5.781], [-5.781, 0.0, -11.561]], "the_16_nearest_atoms_from_the_guest_by_charge_Å": {"0": [["As", -1.55, -1.44, 1.43], ["As", -1.58, 1.44, -1.42], ["As", 1.63, -1.43, -1.4], ["As", 1.66, 1.44, 1.45], ["In", 0.01, 2.86, 2.87], ["In", 0.04, -2.89, -2.86], ["In", 0.0, 2.88, -2.88], ["Al", -2.9, 0.01, -2.89], ["Al", -2.89, -0.05, 2.9], ["In", 0.0, -2.91, 2.89], ["Al", -2.9, -2.92, 0.04], ["Al", -2.91, 2.91, -0.02], ["Al", 2.95, -0.02, -2.89], ["Al", 2.95, -0.03, 2.91], ["Al", 2.96, 2.91, 0.0], ["Al", 2.95, -2.94, -0.01]], "-1": [["As", 1.58, -1.44, -1.42], ["As", -1.58, 1.43, -1.43], ["As", -1.57, -1.44, 1.42], ["As", 1.59, 1.42, 1.43], ["In", -0.02, 2.88, -2.88], ["In", 0.03, 2.88, 2.89], ["In", 0.04, -2.9, -2.89], ["In", -0.02, -2.9, 2.89], ["Al", -2.91, -0.05, 2.89], ["Al", -2.91, 2.9, -0.03], ["Al", 2.92, -0.04, -2.89], ["Al", -2.91, 0.02, -2.9], ["Al", 2.92, 0.03, 2.9], ["Al", 2.92, 2.9, 0.03], ["Al", -2.91, -2.92, 0.04], ["Al", 2.92, -2.92, -0.04]]}}}, "notes": {"on all the methods": ["Charges from +1 to −1 were calculated, in a supercell of 48 atoms whose images lie 10.0 Å apart. There, at one mean-value k-point, away from Γ, VASP relaxed 25 defect structures with PBEsol, and then, with r²SCAN, the best at each charge that the defect held. A relaxation stops, often at its first step in the second functional, once it is predicted to gain under 4 meV more in the first or 8 meV in the second (16 after its first step), and that gain is counted. One that runs out of steps may have up to 50 meV left. The size correction (after Kumagai and Oba) uses a static permittivity of 11.2. Of the structures in PBEsol, 16 began from random distortions, at charges of 0 and −1, and five of these came to no usable end. Where PBEsol left other forms near the best there, the lowest few were relaxed in r²SCAN too. That stage found no clearly lower state that is counted.", "Only the nearest neighbours are listed, so longer bonds may be left out.", "Every value leaves out spin–orbit coupling, which in r²SCAN narrows the host's gap by 0.10 eV (5%).", "The host was relaxed with its symmetry kept. On a coarser k-mesh that both codes took, VASP's gap with the supercell's PAW files differs from our DFT code's in HSE06 by +0.001 eV (+0.0%), and in DD-RSH-CAM by +0.015 eV (+0.7%).", "DD-RSH-CAM's share of exact exchange comes from the electronic permittivity in r²SCAN, and wasn't made self-consistent. Fitted to the screening in the random-phase approximation on r²SCAN's bands, its inverse range is 1.19 Å⁻¹.", "The search can still miss a lower structure. In 91 settled defects of a random sample, twelve further random starting structures at each charge that they held lowered the least energy at some Fermi level by over 0.1 eV in 11, in r²SCAN's first supercell. The median of those falls was 0.4 eV (17% of the gap), and the largest 1.9 eV. Counting unstable charges too, 27 of 424 states fell by over 0.1 eV. This record's values include no such further random structures.", "To scale any error here, 0.1 eV is 4.6% of this crystal's gap in HSE06. The tests and other runs of ours that the methods' notes cite mostly used earlier builds of the programs."], "on r²SCAN": ["Aligned by the mean electrostatic potential, HSE06's valence-band top lies 0.21 eV below r²SCAN's, and its conduction-band bottom 0.07 eV above r²SCAN's, whose gap is 1.87 eV with the supercell's settings. Unless it is said below, a deep level stays put while those edges move, so its depth changes by that edge's shift.", "With r²SCAN, VASP also relaxed the states that are stable or nearly so in a larger supercell, of 96 atoms whose images lie 14.2 Å apart, and corrected them likewise. That changed their energies by −0.25 eV at 0 and +0.01 eV at −1. The results include those changes, while the structures are the first cell's. Any other charge takes the change of the nearest one that was repeated. Counting from the valence-band top, the first cell alone gave (0/−1) shallow, about 0.086 eV from the valence-band top by a hydrogen-like model.", "At a charge of 0 the hole has a wide orbital made of the band's own states, so that hole's energy is counted from the valence-band top, and moves with it from r²SCAN to HSE06.", "At a charge of −1, it has 4 As at 2.56 Å, where Al had 4 As at 2.47 Å. At a charge of 0, with one unpaired electron and 44% of the atoms' spin on three As, it has 4 As at 2.56 to 2.64 Å, where Al had 4 As at 2.47 Å.", "These energies put the crystal 11 meV per atom above its competing phases of other formulas, which is within the functional's error, so it is taken as level with them, which narrows the chemical potentials' range or fixes them.", "With the Fermi level less than 0.88 eV below the conduction-band bottom its energy is below zero, so it would form until it had pushed the Fermi level back.", "The level (0/−1) is probably shallow, since nearly all of its depth is the correction for the cell's size.", "The chemical potentials rest on energies at 0 K in r²SCAN, by our DFT code, of the elements, the host and any competing phases, each relaxed within its symmetry and searched for lower magnetic states in small cells. Those phases were picked from lists of known and predicted crystals by earlier calculations and learned potentials' estimates, so one may have been missed. Unmeasured cells that seem to be only the host with a little of the guest weren't counted."], "on HSE06": ["Our DFT code then relaxed the perfect cell and two of the defect's structures in HSE06, on the same lattice. The perfect cell's atoms moved by up to 0.01 Å, which gained 0.00 eV, and the defect's structures were given the same moves beforehand. The valence-band top and the gap of 2.15 eV are HSE06's by our DFT code for the crystal's own cell, whose atoms were relaxed likewise, but on a k-mesh and with its symmetry kept. That hardly changed the gap.", "A carrier is widely spread in the hybrid. In so small a cell such a hole's exchange with itself and the size correction tend to make its level too deep, and it may really be shallow.", "At each structure's end our DFT code searched for a lower electronic state, with the net spin free. The atoms were held in that search, so it can miss a state that is lower only once they have moved. For the states that count it found none more than 0.03 eV lower.", "With r²SCAN, VASP also relaxed the states that are stable or nearly so in a larger supercell, of 96 atoms whose images lie 14.2 Å apart, and corrected them likewise. That changed their energies by −0.25 eV at 0 and +0.01 eV at −1. HSE06 wasn't run in that cell, and its energies at those charges are given the same changes. Any other charge takes the change of the nearest one that was repeated.", "As the Fermi level rises through the gap, the defect's charge goes from 0 to −1. (0/−1) lies 0.23 eV above the valence-band top and 1.92 eV below the conduction-band bottom. No positive state was found to be stable in the gap.", "Counting from the valence-band top, the study from r²SCAN's energies, in the same gap, has (0/−1) at 0.12 eV.", "At a charge of −1, it has 4 As at 2.57 Å, where Al had 4 As at 2.47 Å. At a charge of 0, with one unpaired electron and 45% of the atoms' spin on two As, it has 4 As at 2.56 to 2.67 Å, where Al had 4 As at 2.47 Å.", "The defect's own relaxation in HSE06 gained 0.02 eV at 0 and 0.00 eV at −1. At a charge of 0 a carrier has a wide orbital, which in so small a cell gains up to 0.11 eV too much by exchange with itself, so it may be bound that much less.", "The following capture's numbers are only for information, and aren't settled, since a carrier has a wide orbital, which so small a cell confines. At a charge of 0 the defect can capture an electron from the conduction-band bottom, which frees 1.92 eV. Of that relaxation, 0.03 eV is the correction for the cell's size, mostly for the ions' polarisation beyond it. The motion and its forces are only those within the cell. By the forces that set off that motion, the phonons' mean energy is 31 meV, and so the Huang–Rhys factor is 4.5. That makes the band 0.15 eV wide at half its height in the cold, and 0.21 eV at 300 K. The two states' parabolas cross 5.7 eV up, which is the classical barrier to capture without light. Any error in HSE06's gap passes into these energies."], "on DD-RSH-CAM": ["Our DFT code then relaxed the perfect cell and two of the defect's structures in DD-RSH-CAM, on the same lattice. The perfect cell's atoms hardly moved. The valence-band top and the gap of 2.26 eV are DD-RSH-CAM's by our DFT code for the crystal's own cell, whose atoms were relaxed likewise, but on a k-mesh and with its symmetry kept. That hardly changed the gap. DD-RSH-CAM's share of exact exchange falls from 100% at short range to 11% at long range, which is the inverse of the crystal's electronic permittivity, and is half way between at 0.4 Å.", "A carrier is widely spread in the hybrid. In so small a cell such a hole's exchange with itself and the size correction tend to make its level too deep, and it may really be shallow.", "At each structure's end our DFT code searched for a lower electronic state, with the net spin free. The atoms were held in that search, so it can miss a state that is lower only once they have moved. For the states that count it found none more than 0.03 eV lower.", "With r²SCAN, VASP also relaxed the states that are stable or nearly so in a larger supercell, of 96 atoms whose images lie 14.2 Å apart, and corrected them likewise. That changed their energies by −0.25 eV at 0 and +0.01 eV at −1. DD-RSH-CAM wasn't run in that cell, and its energies at those charges are given the same changes. Any other charge takes the change of the nearest one that was repeated.", "As the Fermi level rises through the gap, the defect's charge goes from 0 to −1. (0/−1) lies 0.32 eV above the valence-band top and 1.94 eV below the conduction-band bottom. No positive state was found to be stable in the gap.", "Counting from the valence-band top, the study from r²SCAN's energies, in HSE06's gap of 2.2 eV, has (0/−1) at 0.12 eV. That puts (0/−1) 2.03 eV below HSE06's conduction-band bottom.", "At a charge of −1, it has 4 As at 2.56 Å, where Al had 4 As at 2.47 Å. At a charge of 0, with one unpaired electron and 44% of the atoms' spin on two As, it has 4 As at 2.55 to 2.67 Å, where Al had 4 As at 2.47 Å.", "The defect's own relaxation in DD-RSH-CAM gained 0.02 eV at 0 and 0.00 eV at −1. At a charge of 0 a carrier has a wide orbital, which in so small a cell gains up to 0.20 eV too much by exchange with itself, so it may be bound that much less.", "The following capture's numbers are only for information, and aren't settled, since a carrier has a wide orbital, which so small a cell confines. At a charge of 0 the defect can capture an electron from the conduction-band bottom, which frees 1.94 eV. The atoms then move, by 1.6 amu^½ Å in mass-weighted distance, and give 0.13 eV to phonons, so the emission peaks at 1.80 eV. Of that relaxation, 0.03 eV is the correction for the cell's size, mostly for the ions' polarisation beyond it. The motion and its forces are only those within the cell. By the forces that set off that motion, the phonons' mean energy is 31 meV, and so the Huang–Rhys factor is 4.3. That makes the band 0.15 eV wide at half its height in the cold, and 0.21 eV at 300 K. The two states' parabolas cross 6.1 eV up, which is the classical barrier to capture without light. Any error in DD-RSH-CAM's gap passes into these energies."]}, "run_times": ["HSE06 single point, with a search for lower states, in our DFT code, 2 runs (48 atoms): 72 to 124 s each on 8 vCPUs (AMD EPYC, Intel Xeon).", "HSE06 relaxation, with a search for lower states, in our DFT code, 3 runs (48 atoms): 80 to 340 s each on 8 vCPUs (AMD EPYC, Intel Xeon).", "HSE06 band edges of the host in our DFT code, 2 runs (8 atoms): 7 to 12 s each on 16 vCPUs (AMD EPYC).", "HSE06 relaxation of the host's own cell in our DFT code (8 atoms): 13 s on 8 vCPUs (AMD EPYC).", "DD-RSH-CAM single point, with a search for lower states, in our DFT code, 2 runs (48 atoms): 121 to 182 s each on 8 vCPUs (AMD EPYC, Intel Xeon).", "DD-RSH-CAM relaxation, with a search for lower states, in our DFT code, 3 runs (48 atoms): 56 to 675 s each on 8 vCPUs (AMD EPYC, Intel Xeon).", "DD-RSH-CAM band edges of the host in our DFT code, 2 runs (8 atoms): 8 to 15 s each on 16 vCPUs (AMD EPYC).", "DD-RSH-CAM relaxation of the host's own cell in our DFT code (8 atoms): 19 s on 8 vCPUs (AMD EPYC).", "HSE06 single point of a reference in our DFT code, 2 runs (1 to 2 atoms): 11 to 17 s each on 8 vCPUs (AMD EPYC).", "r²SCAN single point, with a search for lower states, in our DFT code, 3 runs (48 atoms): 37 to 188 s each on 8 vCPUs (AMD EPYC, Intel Xeon).", "r²SCAN single point of a reference in our DFT code, 2 runs (1 to 2 atoms): 2 to 4 s each on 8 vCPUs (AMD EPYC)."]}